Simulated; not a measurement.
{"formula": "Cu2ZnSiSe4", "space_group": "Pmn2_1", "property": "piezoelectric response", "method": {"name": "r²SCAN, from the Berry phases and stresses of strained cells, the Born charges and the vibrations at Γ, at 0 K", "program": "dft", "known_error": "In our tests of r²SCAN on three crystals like wurtzite, d₃₃ was 2 to 20% from the measured one, and a soft crystal's coefficients, or those whose electrons' and atoms' parts largely cancel, can be much further off."}, "notes": ["The coefficients are the independent ones of one domain, in Voigt's notation, with x along a and y in the plane of a and b. e is for a held strain, and d for a free crystal.", "The remaining notes are on the crystal's structure and ground state.", "r²SCAN puts Cu's and Ag's filled d levels too high, so such a compound's gap is typically 0.6 to 1.1 eV too narrow, and can close."], "caution": "Some of these results are doubtful; see the notes after them.", "values": {"largest_longitudinal_e_C_per_m2": 0.06, "largest_longitudinal_d_pC_per_N": 0.7, "largest_shear_d_pC_per_N": 1.1, "size_of_hydrostatic_d_pC_per_N": 0.3, "largest_longitudinal_g_mV_m_per_N": 7.6, "largest_thickness_coupling_k2_percent": 0.0, "largest_shear_thickness_coupling_k2_percent": 0.1, "largest_clamped_film_e31f_C_per_m2": 0.08, "largest_harvesting_figure_GPa": 0.1, "e_C_per_m2": {"e15": 0.0, "e24": -0.01, "e31": -0.04, "e32": -0.06, "e33": 0.06}, "d_pC_per_N": {"d15": 0.1, "d24": -0.3, "d31": -0.3, "d32": -0.6, "d33": 0.7}, "elastic_constants_GPa": {"C11": 112, "C12": 53.2, "C13": 40.5, "C22": 112, "C23": 41.7, "C33": 144, "C44": 26.9, "C55": 26.4, "C66": 29.3}}, "structure": {"cell": {"a": 7.738, "b": 6.772, "c": 6.452}, "sites": [["Cu", "4b", 0.2478, 0.1732, 0], ["Zn", "2a", 0, 0.3484, 0.4899], ["Si", "2a", 0, 0.6688, 0.99], ["Se", "2a", 0, 0.3494, 0.8726], ["Se", "2a", 0, 0.6813, 0.3472], ["Se", "4b", 0.2399, 0.8369, 0.8704]], "relaxed_in": "r²SCAN", "starting_structure": "a calculated one from the Materials Project"}, "ground_state": {"method": "r²SCAN", "program": "dft", "energy_above_hull_meV_per_atom": 4, "magnetic_order": "none"}, "notes_on_the_results": {"notes": ["The longitudinal e is largest in size along c, at +0.06 C/m². Of that, −0.64 comes from the electrons with the atoms held, and +0.70 from the atoms' shifts.", "A plate's most nearly longitudinal thickness vibration has a coupling k² of under 0.1%, however the plate is cut. A shear thickness vibration's k² is up to 0.1%, with the normal along (x, y, z) = (0.00, 0.58, 0.81).", "In a film that its substrate holds in the plane, the transverse coefficient e₃₁,f, which is the charge on its faces for a stretch in the plane, is up to 0.08 C/m² in size, with the film's normal along c. The harvesting figure e₃₁,f²/ε is up to 0.1 GPa, with the normal along c, where the film's relative permittivity is 10.4.", "In size, the largest longitudinal d is 0.7 pC/N, along c. The largest voltage coefficient g of a plate with electrodes on its faces, which is d over the free crystal's permittivity, both along its normal, is 7.6 mV m/N, along c. The largest shear coefficient of any cut is 1.1 pC/N in size, with the field along (x, y, z) = (0.00, 0.55, 0.83), and the shear in a plane that contains the field. The hydrostatic coefficient, which is the polarisation that an equal pressure on all sides gives, is 0.3 pC/N in size. For a field along the polar axis, in whichever sense gives the larger result, the least of the three principal strain coefficients is −0.6 pC/N. That is no further from zero than its error of 0.8 pC/N, so its sign isn't settled.", "No total e here reaches 0.1 C/m², and two programs' values can differ by 0.02 C/m², so e and the figures that follow from it are rough."]}, "run_times": {"this_property": ["r²SCAN DFPT Γ-point phonons, permittivity and Born charges with their ground state (16 atoms, 72 k-points, 1,440-point k-mesh for the field's response in a reduced basis): 43 min on 16 vCPUs (AMD EPYC).", "r²SCAN single point with Berry-phase polarisation, 7 runs (16 atoms, 294 k-points): 72 s to 5.0 min each on 16 vCPUs, summing to 17 min.", "Together these used 16 vCPU-hours."]}}